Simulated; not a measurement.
{"formula": "Ba2SrZn2Ge2", "space_group": "R-3m", "property": "Bader charges", "method": {"name": "r²SCAN+rVV10, with Bader's analysis of the density", "program": "our DFT code", "known_error": "In our tests on over 100 crystals, our DFT code's and VASP's mean charges of an element differed by 0.01 e in the median, and by about 0.3 e at most, in perchlorates, where our DFT code's match a calculation with all the electrons."}, "notes": ["A Bader charge is not an oxidation state: in a salt it's usually smaller, and in an alloy it also counts how the atoms share the space.", "Our own script averages the atoms' charges, and gives any maximum of the density on a bond between two like atoms of a non-metal or metalloid to those atoms.", "Electrons between the atoms, as in an electride, count as an atom's unless the density has a maximum there."], "structure": {"cell": {"a": 4.357, "c": 40.322}, "sites": [["Ba", "6c", 0, 0, 0.1136], ["Sr", "3a", 0, 0, 0], ["Zn", "6c", 0, 0, 0.389], ["Ge", "6c", 0, 0, 0.2774]], "relaxed_in": "r²SCAN+rVV10", "starting_structure": "a calculated one from the Alexandria database"}, "values": {"mean_charges_e": {"Ba": 0.8, "Sr": 1.39, "Zn": -0.2, "Ge": -1.23}, "mean_basin_volumes_Å3": {"Ba": 45.2, "Sr": 20.1, "Zn": 21.4, "Ge": 31.5}, "electrons_outside_the_atoms_per_formula_unit": 0.14}, "ground_state": {"method": "r²SCAN+rVV10", "program": "our DFT code", "energy_above_hull_meV_per_atom": 61, "magnetic_order": "none"}, "notes_on_the_results": {"notes": ["The density has maxima away from the nuclei, whose 0.14 electrons per formula unit belong to no atom.", "The basins leave out 2% of the cell, where the density is under 0.001 electrons per bohr³ or belongs to no atom."]}, "run_times": {"this_property": ["Our DFT code, r²SCAN+rVV10 single point with Bader charges (7 atoms, 432 k-points): 25 s on 4 vCPUs (AMD EPYC)."]}}